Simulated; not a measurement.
{"formula": "LaRhIn4", "space_group": "Cmcm", "property": "relaxed structure and formation energy", "method": {"name": "r²SCAN", "program": "dft", "known_error": "On alloys and other crystals with few anions or none in our tests, it missed measured formation enthalpies by 0.05 eV per atom and volumes by 1.5% on average. Its competing phases and elements may have used any of our builds. Put on one zero, their energies agreed within 0.13 meV per atom in nine of ten, but about one magnetic run in fifty ended in another state."}, "notes": ["A learned potential took the relaxation's first steps, and DFT finished it. No distortion of lower symmetry was looked for, except any that an order of spins or orbitals brings, so the crystal may be unstable against one.", "The hull is built from a list of measured and predicted phases of these elements, in the same method. Most of those were relaxed by a learned potential and then loosely by DFT, which in a few left the potential's cell as it was.", "In our tests the cohesive energies of 22 transition metals missed by 0.4 eV per atom on average, and a compound carries its elements' errors in proportion.", "The states at the Fermi level are averaged over about 0.1 eV.", "A label such as In1 counts that element's sites, in the structure's order.", "The formation energy is relative to double hcp La, fcc Rh and tetragonal In.", "Our list of phases has no other structure of this formula, so none was compared."], "values": {"formation_energy_eV_per_atom": -0.627, "energy_above_hull_meV_per_atom": 0, "cohesive_energy_eV_per_atom": 3.79, "band_gap_eV": 0.0, "states_at_fermi_level_per_eV_per_atom": 0.35, "unenhanced_sommerfeld_coefficient_mJ_per_K2_per_mol_of_atoms": 0.82, "density_g_per_cm3": 8.17, "volume_Å3_per_atom": 23.75, "magnetic_order": "none", "dimensions_of_bonding": 3, "is_polar": false, "nearest_neighbours_Å": {"Rh–In": 2.62, "In–In": 2.92, "La–In": 3.31}, "neighbours": {"La": "13 In at 3.31 to 3.74 Å and 2 Rh at 3.50 Å", "Rh": "7 In (1 at 2.62, 2 at 2.66 and 4 at 2.78 Å) and 2 La at 3.50 Å", "In1": "8 In (4 at 3.17, 2 at 3.23 and 2 at 3.64 Å) and 4 La at 3.58 Å [distorted cuboctahedron]", "In2": "1 Rh at 2.62 Å, 8 In (4 at 3.17 and 4 at 3.35 Å) and 3 La (1 at 3.31 and 2 at 3.74 Å) [distorted cuboctahedron]", "In3": "3 Rh (1 at 2.66 and 2 at 2.78 Å), 6 In (1 at 2.92, 3 at 3.23 and 2 at 3.35 Å) and 3 La (2 at 3.35 and 1 at 3.61 Å)"}, "lowest_mixture_of_other_formulas": [{"formula": "LaRhIn5", "space_group": "P4/mmm", "share_of_atoms": 0.778, "formation_energy_eV_per_atom": -0.582, "structure_is_from": "the Materials Project"}, {"formula": "LaRhIn2", "space_group": "Cmcm", "share_of_atoms": 0.222, "formation_energy_eV_per_atom": -0.772, "structure_is_from": "the Materials Project"}], "energy_above_that_mixture_meV_per_atom": -4}, "structure": {"cell": {"a": 4.561, "b": 17.164, "c": 7.283}, "sites": [["La", "4c", 0, 0.3791, 0.25], ["Rh", "4c", 0, 0.7244, 0.25], ["In", "4a", 0, 0, 0], ["In", "4c", 0, 0.5718, 0.25], ["In", "8f", 0, 0.1868, 0.0494]], "relaxed_in": "r²SCAN", "before_relaxation": {"source": "a calculated one from the Alexandria database", "space_group": "Cmcm", "cell": {"a": 4.606, "b": 17.21, "c": 7.313}, "sites": [["La", "4c", 0, 0.3778, 0.25], ["Rh", "4c", 0, 0.7242, 0.25], ["In", "4a", 0, 0, 0], ["In", "4c", 0, 0.5701, 0.25], ["In", "8f", 0, 0.1856, 0.0487]]}}, "notes_on_the_results": {"notes": ["The relaxed crystal is itself among the listed phases, one from Alexandria.", "No lower state came from starting with parallel or opposed spins."]}, "run_times": {"relaxation_and_ground_state": ["The learned potential PET-MAD, first guess at the structure, which DFT may not use (12 atoms): 12 s on 4 vCPUs (AMD EPYC).", "r²SCAN single point, 3 runs (12 atoms): from 15 s (144 k-points, light settings) to 19 s (192 k-points, light settings) on 4 vCPUs (AMD EPYC), summing to 53 s.", "r²SCAN single point, 9 runs: from 9 s (12 atoms, 144 k-points, spin-polarised, light settings) to 20 s (24 atoms, 72 k-points, spin-polarised, light settings) on 16 vCPUs (AMD EPYC), summing to 2.0 min.", "r²SCAN relaxation (12 atoms, 160 k-points, 5 steps): 14 s on 16 vCPUs (AMD EPYC).", "r²SCAN single point with band energies (12 atoms, 162 k-points, bands at 152 k-points): 11 s on 16 vCPUs (AMD EPYC).", "Together these used 43 vCPU-minutes."]}}